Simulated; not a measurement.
{"formula": "Y6MnSi2S14", "space_group": "P3", "property": "relaxed structure and formation energy", "method": {"name": "r²SCAN", "program": "dft", "known_error": "On compounds other than oxides and halides in our tests, it missed measured formation enthalpies by 0.06 eV per atom and volumes by 1.6% on average. Its competing phases and elements may have used any of our builds. Put on one zero, their energies agreed within 0.13 meV per atom in nine of ten, but about one magnetic run in fifty ended in another state."}, "notes": ["A learned potential took the relaxation's first steps, and DFT finished it. No distortion of lower symmetry was looked for, except any that an order of spins or orbitals brings, so the crystal may be unstable against one.", "The hull is built from a list of measured and predicted phases of these elements, in the same method. Most of those were relaxed by a learned potential and then loosely by DFT, which in a few left the potential's cell as it was.", "In our tests the cohesive energies of 22 transition metals missed by 0.4 eV per atom on average, and a compound carries its elements' errors in proportion.", "A label such as Y1 counts that element's sites, in the structure's order.", "Our list of phases has no other structure of this formula, so none was compared.", "The relaxed crystal is itself among the listed phases, one from the Materials Project.", "Its gap is called direct or indirect in the zone of the magnetic cell, which is twice as large as the crystal's primitive cell and folds its bands.", "r²SCAN can choose the wrong magnetic order, or give one to a crystal that really has none."], "caution": "Some of these results are doubtful; see the notes after them.", "structure": {"cell": {"a": 9.864, "c": 5.675}, "sites": [["Y", "3d", 0.1296, 0.3573, 0], ["Y", "3d", 0.3586, 0.229, 0.5053], ["Mn", "1a", 0, 0, 0.2815], ["Si", "1b", "1/3", "2/3", 0.4115], ["Si", "1c", "2/3", "1/3", 0.9192], ["S", "1b", "1/3", "2/3", 0.7812], ["S", "1c", "2/3", "1/3", 0.2883], ["S", "3d", 0.0909, 0.2503, 0.527], ["S", "3d", 0.1066, 0.5841, 0.2637], ["S", "3d", 0.2498, 0.1569, 0.0433], ["S", "3d", 0.5222, 0.1069, 0.77]], "relaxed_in": "r²SCAN", "before_relaxation": {"source": "a calculated one from the Materials Project", "space_group": "P3", "cell": {"a": 9.878, "c": 5.657}, "sites": [["Y", "3d", 0.1268, 0.3568, 0], ["Y", "3d", 0.3579, 0.2308, 0.505], ["Mn", "1a", 0, 0, 0.2769], ["Si", "1b", "1/3", "2/3", 0.4108], ["Si", "1c", "2/3", "1/3", 0.9183], ["S", "1b", "1/3", "2/3", 0.7808], ["S", "1c", "2/3", "1/3", 0.2877], ["S", "3d", 0.0888, 0.2498, 0.523], ["S", "3d", 0.1074, 0.5861, 0.2625], ["S", "3d", 0.2496, 0.1588, 0.0388], ["S", "3d", 0.5214, 0.1076, 0.7686]]}}, "values": {"formation_energy_eV_per_atom": -1.881, "energy_above_hull_meV_per_atom": 0, "cohesive_energy_eV_per_atom": 5.3, "band_gap_eV": 1.71, "gap_is_direct": false, "least_direct_gap_eV": 1.76, "density_g_per_cm3": 3.8, "volume_Å3_per_atom": 20.79, "magnetic_order": "antiferromagnetic", "kind_of_order_is_decided_in_this_method": true, "net_moment_μB_per_formula_unit": 0.0, "dimensions_of_bonding": 3, "is_polar": true, "nearest_neighbours_Å": {"Si–S": 2.09, "Mn–S": 2.55, "Y–S": 2.74}, "neighbours": {"Y1": "8 S at 2.74 to 3.13 Å", "Y2": "8 S at 2.75 to 3.20 Å and 1 Mn at 3.35 Å", "Mn": "6 S (3 at 2.55 and 3 at 2.57 Å) and 3 Y at 3.35 Å [MnS₆ octahedron, angles 86 to 94°]", "Si1 and Si2": "4 S at 2.09 to 2.13 Å [SiS₄ tetrahedron, angles 105 to 113°]", "S1, S2, S4 and S6": "1 Si at 2.09 to 2.13 Å and 3 Y at 2.79 to 2.99 Å", "S3": "1 Mn at 2.57 Å and 4 Y at 2.75 to 3.13 Å", "S5": "1 Mn at 2.55 Å and 4 Y (3 at 2.74 to 2.79 and 1 at 3.20 Å)"}, "shortest_distances_of_other_pairs_Å": {"Y–Si": 3.56}, "lowest_mixture_of_other_formulas": [{"formula": "Y4Si3S12", "space_group": "P2_1/c", "share_of_atoms": 0.551, "formation_energy_eV_per_atom": -1.633, "structure_is_by_analogy": true}, {"formula": "Y2S3", "space_group": "Ia-3", "share_of_atoms": 0.362, "formation_energy_eV_per_atom": -2.408, "structure_is_by_analogy": true}, {"formula": "MnS", "space_group": "F-43m", "share_of_atoms": 0.087, "formation_energy_eV_per_atom": -1.12, "structure_is_from": "the Materials Project"}], "energy_above_that_mixture_meV_per_atom": -11}, "notes_on_the_results": {"notes": ["Through its 8 S, each Y shares faces with 2 Y and 1 Mn, edges with 4 Y and 1 Si, and corners with 6 Y, 1 Mn and 2 Si. Through its 6 S, Mn shares faces with 6 Y, and corners with 6 Y. Through its 4 S, each Si shares edges with 3 Y, and corners with 6 Y.", "The formation energy is relative to hcp Y (ferromagnetic in r²SCAN, unlike the real metal; the moments lower that metal by about 40 meV per Y atom), antiferromagnetic δ-Mn (lower in r²SCAN than its usual form), diamond Si and orthorhombic S₈.", "The Y₂S₃ in the mixture lies 9 meV per atom below a measured form, which is in space group P2_1/m (COD 4030479).", "The MnS in the mixture lies 45 meV per atom below its usual form, which is in space group Fm-3m (COD 9008675).", "Without a U, the gap in r²SCAN of a compound with moments on an open d shell can be several times too narrow."]}, "run_times": {"relaxation_and_ground_state": ["The learned potential PET-OMat, first guess at the structure, which DFT may not use (23 atoms): 8 s on 4 vCPUs (AMD EPYC).", "r²SCAN single point, 2 runs (23 atoms, 24 k-points, spin-polarised): 20 s (light settings) and 31 s on 4 vCPUs (AMD EPYC).", "r²SCAN single point, 6 runs (spin-polarised): from 14 s (46 atoms, 12 k-points, light settings) to 3.1 min (46 atoms, 64 k-points) on 16 vCPUs (AMD EPYC), summing to 5.1 min.", "r²SCAN relaxation (23 atoms, 24 k-points, spin-polarised, 6 steps): 23 s on 16 vCPUs (AMD EPYC).", "r²SCAN single point with band energies, 3 runs (46 atoms, 64 k-points, spin-polarised): from 2.5 min (bands at 15 k-points) to 6.2 min (bands at 61 k-points) on 16 vCPUs (AMD EPYC), summing to 14 min.", "Together these used 5.3 vCPU-hours."]}}